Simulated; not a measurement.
{"formula": "BaSnTe3", "space_group": "C2/m", "property": "relaxed structure and formation energy", "method": {"name": "r²SCAN+rVV10", "program": "dft"}, "notes": ["A learned potential took the relaxation's first steps, and DFT finished it. No distortion of lower symmetry was looked for, except any that an order of spins or orbitals brings, so the crystal may be unstable against one.", "The values with spin–orbit coupling rest on a further run, with no atom moved. All the others leave it out.", "The hull is built from a list of measured and predicted phases of these elements, in the same method. Most of those were relaxed by a learned potential and then loosely by DFT, which in a few left the potential's cell as it was.", "A label such as Te1 counts that element's sites, in the structure's order.", "The formation energy is relative to bcc Ba, grey Sn and trigonal Te.", "Our list of phases has no other structure of this formula, so none was compared.", "Without spin–orbit coupling, a narrow gap in r²SCAN+rVV10 of a compound of Sb, Te, Hg or Tl can be too wide as well as too narrow."], "caution": "Some of these results are doubtful; see the notes after them.", "structure": {"cell": {"a": 13.956, "b": 10.715, "c": 5.178, "beta": 90.73}, "sites": [["Ba", "4i", 0.2132, 0, 0.7853], ["Sn", "4g", 0, 0.3204, 0], ["Te", "4i", 0.3934, 0, 0.2721], ["Te", "8j", 0.1427, 0.2099, 0.2839]], "relaxed_in": "r²SCAN+rVV10", "before_relaxation": {"source": "a calculated one from the Alexandria database", "space_group": "C2/m", "cell": {"a": 14.294, "b": 10.781, "c": 5.24, "beta": 92.14}, "sites": [["Ba", "4i", 0.2152, 0, 0.7912], ["Sn", "4g", 0, 0.3204, 0], ["Te", "4i", 0.3959, 0, 0.273], ["Te", "8j", 0.1466, 0.2128, 0.2872]]}}, "values": {"formation_energy_eV_per_atom": -0.9, "energy_above_hull_meV_per_atom": 97, "cohesive_energy_eV_per_atom": 3.54, "band_gap_eV": 0.7, "gap_is_direct": false, "least_direct_gap_eV": 0.78, "density_g_per_cm3": 5.48, "volume_Å3_per_atom": 38.71, "magnetic_order": "none", "formation_energy_with_spin_orbit_eV_per_atom": -0.898, "band_gap_with_spin_orbit_eV": 0.61, "least_direct_gap_with_spin_orbit_eV": 0.61, "dimensions_of_bonding": 3, "is_polar": false, "nearest_neighbours_Å": {"Sn–Te": 2.73, "Ba–Te": 3.54}, "neighbours": {"Ba": "8 Te at 3.54 to 3.72 Å", "Sn": "4 Te (2 at 2.73 and 2 at 2.82 Å) [SnTe₄, with angles of 94, 100, 114 and 129°]", "Te1": "2 Sn at 2.82 Å (86° apart) and 2 Ba at 3.54 and 3.68 Å", "Te2": "1 Sn at 2.73 Å and 3 Ba (1 at 3.56, 1 at 3.57 and 1 at 3.72 Å)"}, "shortest_distances_of_other_pairs_Å": {"Sn–Sn": 3.85}, "lowest_mixture_of_other_formulas": [{"formula": "Ba2SnTe5", "space_group": "Pnma", "share_of_atoms": 0.8, "formation_energy_eV_per_atom": -1.176, "structure_is_from": "the Materials Project"}, {"formula": "SnTe", "space_group": "Fm-3m", "share_of_atoms": 0.2, "formation_energy_eV_per_atom": -0.283, "structure_is_from": "the Materials Project"}], "energy_above_that_mixture_meV_per_atom": 97}, "notes_on_the_results": {"notes": ["With a gap as narrow as this crystal's, r²SCAN+rVV10 can put the wrong valley lowest, as it does in Ge.", "Through its 8 Te, Ba shares faces with 2 Ba, edges with 4 Ba and 2 Sn, and corners with 6 Sn. Through its 4 Te, Sn shares edges with 2 Ba and 1 Sn, and corners with 6 Ba.", "No moments survive from a start with parallel spins.", "The band gap is indirect, from the zone-boundary point k = (1, 0, 0) to Γ. The least direct gap lies at Γ. Here k is in the reciprocal axes of the conventional cell."], "on_the_method": {"known_error": "On compounds with a large volume per atom in our tests, it missed measured formation enthalpies by 0.06 eV per atom and volumes by 1.7% on average. Its competing phases and elements may have used any of our builds. Put on one zero, their energies agreed within 0.13 meV per atom in nine of ten, but about one magnetic run in fifty ended in another state."}}, "run_times": {"relaxation_and_ground_state": ["The learned potential PET-MAD, first guess at the structure, which DFT may not use (10 atoms): 13 s on 4 vCPUs (AMD EPYC).", "r²SCAN+rVV10 single point, 2 runs (10 atoms): 13 s (32 k-points) and 17 s (30 k-points, spin-polarised) on 4 vCPUs (AMD EPYC).", "r²SCAN+rVV10 relaxation, 2 runs (10 atoms): 10 s (120 k-points, 2 steps) and 15 s (48 k-points, 7 steps) on 16 vCPUs (AMD EPYC).", "r²SCAN+rVV10 single point with band energies, 2 runs (10 atoms, 54 k-points): 9 s (bands at 25 k-points) and 14 s (bands at 104 k-points) on 16 vCPUs (AMD EPYC).", "r²SCAN+rVV10+SOC single point with band energies (10 atoms, 32 k-points, bands at 10 k-points): 13 s on 16 vCPUs (AMD EPYC).", "Together these used 19 vCPU-minutes."]}}